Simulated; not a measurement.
{"property": "hyperfine couplings of a paramagnetic defect, as ESR and ENDOR would see them", "host": "α-Al₂O₃", "formula": "Al2O3", "defect": "Cl on a site of O next to Si on a site of Al", "symbol": "Cl_O–Si_Al", "charge": 1, "spin_S": "1/2", "method": "Every coupling is calculated by DFT, and not measured, in the plane-wave PAW program VASP 6.6.1 (a patched build), with the tensors as in Szász, Hornos, Marsman and Gali (Phys. Rev. B 88, 075202). Each is under its method's name: the screened hybrid HSE06; DD-PBE0, an unscreened hybrid with a share of 1/ε∞ = 0.322 of exact exchange (with ε∞ from r²SCAN in our DFT code); the meta-GGA r²SCAN; or the GGA PBEsol. With less exact exchange a trapped carrier tends to spread further. The cell has 190 sites, on r²SCAN's lattice from our DFT code, with the Γ point alone, a cutoff of 400 eV and the PAW files Al_GW, Cl_GW, O and Si_GW. The starting structure and the spin came from an earlier search over sites, shapes and spins, in r²SCAN and HSE06 in our DFT code. HSE06 relaxed it at that spin, aiming at forces under 0.05 eV/Å. Each method was then made self-consistent at that one structure and spin, from HSE06's orbitals. The contact term includes VASP's perturbative term for the core's polarisation at O, which VASP finds with a GGA's potential in every method. It leaves out the frozen core's polarisation at Al, Cl and Si. The calculation is scalar-relativistic, with no spin–orbit coupling, and so has no g shift and no orbital term. It has no vibrations either. Nuclear spins, moments and abundances are from EasySpin's table, after Stone (IAEA INDC(NDS)-0658 and 0650).", "lab_check": "For nuclei other than transition-metal guests' own, the method passed its check against 73 measured couplings of 45 centres: HSE06's median error in a coupling's size was 7%, with 65 within 30%. DD-PBE0's was 7%, r²SCAN's 10% and PBEsol's 19%. HSE06's median error in 16 measured quadrupole couplings' sizes was 8%, and 58 of 71 centres had the point group of their source's model. Signs weren't checked, and many of the measured values were read from abstracts or from others' tables. Another 8 measured centres have no finished calculation.", "known_error": "In tests in HSE06 on a few centres, the largest coupling of the atom with the most spin changed by up to 7% in a cell twice as large (5 centres, in SiC, AlN, Si₃N₄ and HfO₂), by up to 3% with a higher cutoff and finer grids (9 centres), and by under 1% when relaxed further (10). In the first two of those tests, weaker couplings changed by up to 11% and 6%. All of those were at the Γ point. For five more centres in smaller cells of InGaZnO₄, In₂O₃ and ZnO, three of them at a mean-value point, the higher cutoff and finer grids changed none by over 4%. In narrower gaps the spin reaches further, and the errors are larger: for Se⁺ in Si, in PBEsol, 512 sites on a mesh changed the nearest Si's coupling by about 20%, and a weaker one by over a factor of two. Each PAW file was tested on a few small radicals or free ions, against all-electron X2C in PySCF in the same functional, with the coupling's operator by our own code. Each isotope below has VASP's error in a for the worst test with s-like spin, and for the worst with pure p or d spin, whose a comes from polarisation alone, where there was such a test. Those errors are percentages of the all-electron HSE06 value, and a positive one lies on the side away from zero. With p or d spin, much of r²SCAN's and PBEsol's difference from HSE06 in a is this error in the core's treatment, so b and the atoms' spins compare the functionals more fairly. The field gradients weren't tested in that way. Quadrupole couplings of B, Zn, Ga, Ge and In may be somewhat off. Searching 61 defects again, with three times the random moves, found a lower state at 7 of their 183 stable charges (4%).", "definitions": "Couplings are for H = S·A·I, with the state's whole spin S, and include the sign of the isotope's magnetic moment. The isotropic part a is the contact term. The axial part b is half of the dipolar principal value of largest size, so an axial tensor has a + 2b along its axis and a − b across it. At g = 2, 28.0 MHz splits a line by 1 mT. Vzz is the electric field gradient's principal value of largest size, and η is |Vxx − Vyy|/|Vzz|. In the methods other than HSE06, b and Vzz are from the principal values whose axes lie nearest to HSE06's. An atom's spin is the net spin, in electrons, of all the space that is nearer to it than to any other atom, so a vacancy's is shared among its neighbours. The parts by angular momentum are those within its PAW sphere, which misses much of a diffuse orbital and can take in some of a neighbour's. Places are in Å from the defect's middle. They and the axes are in the Cartesian frame of the primitive cell below. A small v is a vacancy.", "notes": ["In the search this charge was never the lowest, at any Fermi level in the gap, so it would be seen only out of equilibrium, as after light or irradiation.", "The quadrupole coupling of Al may be somewhat too small, through its PAW file."], "structure_in_HSE06": {"in_words": "One Si lies 0.41 Å from a 6-fold site of Al, with 3 O at 1.68 to 1.73 Å and 1 Cl at 2.38 Å. One Cl lies on a 4-fold site of O, with 3 Al at 2.12 to 2.23 Å, 1 Si at 2.38 Å and 4 O at 2.69 to 2.73 Å. Those two atoms are 2.38 Å apart.", "atoms_as_element_x_y_z_spin": ["Si 0.39 0.71 0.87 0.52", "Cl -0.39 -0.71 -0.87 0.11", "O 1.14 2.12 1.42 0.05", "O 1.26 -0.67 1.41 0.04", "O -1.23 0.57 1.45 0.05", "Al 0.51 -2.34 -1.87 0.01", "Al -2.28 -0.79 0.11 0.00", "Al 0.51 0.79 -2.25 0.01", "O -0.32 2.04 -1.02 0.08", "O 1.97 0.64 -1.02 0.06"]}, "spin_on_all_atoms_by_element": {"HSE06": {"Al": 0.04, "Cl": 0.11, "O": 0.34, "Si": 0.52}, "DD-PBE0": {"Al": 0.04, "Cl": 0.1, "O": 0.33, "Si": 0.52}, "r²SCAN": {"Al": 0.04, "Cl": 0.1, "O": 0.33, "Si": 0.52}, "PBEsol": {"Al": 0.06, "Cl": 0.11, "O": 0.36, "Si": 0.48}}, "isotopes": {"²⁹Si": {"I": "1/2", "γ/2π_MHz/T": -8.465, "natural_abundance_percent": 4.6832, "tests_on_radicals": {"with s-like spin": {"all_electron_a_in_HSE06_MHz": -416, "VASP's_error_percent": {"HSE06": 1, "r²SCAN": -5, "PBEsol": 2}}, "with pure p spin": {"all_electron_a_in_HSE06_MHz": -145, "VASP's_error_percent": {"HSE06": 3, "r²SCAN": -15, "PBEsol": 8}}, "VASP's_error_in_b_in_HSE06_percent": -1}}, "³⁵Cl": {"I": "3/2", "γ/2π_MHz/T": 4.177, "Q_barn": -0.0817, "natural_abundance_percent": 75.78, "tests_on_radicals": {"with s-like spin": {"all_electron_a_in_HSE06_MHz": 75.1, "VASP's_error_percent": {"HSE06": 2, "r²SCAN": -10, "PBEsol": 9}}, "with pure p spin": {"all_electron_a_in_HSE06_MHz": -17.0, "VASP's_error_percent": {"HSE06": -28, "r²SCAN": 82, "PBEsol": -97}}, "VASP's_error_in_b_in_HSE06_percent": 0}}, "¹⁷O": {"I": "5/2", "γ/2π_MHz/T": -5.774, "Q_barn": -0.0256, "natural_abundance_percent": 0.038, "tests_on_radicals": {"with s-like spin": {"all_electron_a_in_HSE06_MHz": -275, "VASP's_error_percent": {"HSE06": 3, "r²SCAN": 15, "PBEsol": 6}}, "with pure p spin": {"all_electron_a_in_HSE06_MHz": -58.8, "VASP's_error_percent": {"HSE06": 5, "r²SCAN": 69, "PBEsol": 19}}, "VASP's_error_in_b_in_HSE06_percent": 2}}, "²⁷Al": {"I": "5/2", "γ/2π_MHz/T": 11.103, "Q_barn": 0.1466, "natural_abundance_percent": 100.0, "tests_on_radicals": {"with s-like spin": {"all_electron_a_in_HSE06_MHz": 640, "VASP's_error_percent": {"HSE06": -1, "r²SCAN": -5, "PBEsol": 0}}, "with pure p spin": {"all_electron_a_in_HSE06_MHz": -118, "VASP's_error_percent": {"HSE06": 4, "r²SCAN": 11, "PBEsol": -4}}, "VASP's_error_in_b_in_HSE06_percent": 0}}}, "about_the_shells": "No symmetry was imposed on the runs. The approximate point group has those of the crystal's operations that keep the nearby atoms within 0.07 Å (0.2 Å in a flexible network, if its bonds match), and the main spins and their couplings within 15%, in HSE06 or on a mesh if one was run. Spins and tensors are averaged over it, since the supercell and its k-point often have less symmetry than the defect. Where they split like nuclei by more than that, the group found is too low. A shell is the nuclei of one element that lie about as far from the defect's middle and whose principal values match within about 5% of the largest, by symmetry or by chance. Its values are their mean, and its place, neighbours and axis are those of one of them. Only the defect's own atoms, those with the most spin and the most strongly coupled are given, and none that lies nearly as close to the defect's image in the next cell. The values are for one frozen structure, whose spin can be gathered on fewer atoms than ESR finds. A real centre that hops or tunnels between like distortions shows their average, and one on another of the host's sites may differ.", "approximate_point_group": "C1", "shells": [{"nucleus": "²⁹Si", "count": 1, "role": "the defect's own and the one with the most spin in HSE06", "place_Å": "0.39 0.71 0.87", "neighbours": "3 O at 1.68 to 1.73 Å and 1 Cl at 2.38 Å", "spin_on_each_atom": {"HSE06": 0.517, "DD-PBE0": 0.524, "r²SCAN": 0.524, "PBEsol": 0.479}, "spin_in_its_sphere_in_HSE06": {"s": 0.232, "p": 0.148, "d": 0.01}, "isotropic_a_MHz": {"HSE06": -2270, "DD-PBE0": -2295, "r²SCAN": -2236, "PBEsol": -2151}, "axial_b_MHz": {"HSE06": -51.1, "DD-PBE0": -52.8, "r²SCAN": -51.5, "PBEsol": -43.2}, "principal_values_in_HSE06_MHz": [-2373, -2220, -2219], "axis_of_b_in_HSE06": "0.03 -0.02 1.00"}, {"nucleus": "³⁵Cl", "count": 1, "role": "the defect's own", "place_Å": "-0.39 -0.71 -0.87", "from_the_nearest_atom_with_the_most_spin_Å": 2.38, "neighbours": "3 Al at 2.12 to 2.23 Å and 1 Si at 2.38 Å", "spin_on_each_atom": {"HSE06": 0.106, "DD-PBE0": 0.105, "r²SCAN": 0.105, "PBEsol": 0.106}, "spin_in_its_sphere_in_HSE06": {"s": 0.008, "p": 0.036, "d": 0.031}, "isotropic_a_MHz": {"HSE06": 72.2, "DD-PBE0": 74.2, "r²SCAN": 74.2, "PBEsol": 65.9}, "axial_b_MHz": {"HSE06": 10.9, "DD-PBE0": 10.9, "r²SCAN": 10.3, "PBEsol": 10.7}, "principal_values_in_HSE06_MHz": [94.0, 61.8, 60.9], "axis_of_b_in_HSE06": "0.52 0.50 0.69", "quadrupole_coupling_eQVzz/h_MHz": {"HSE06": 14.1, "DD-PBE0": 14.1, "r²SCAN": 13.6, "PBEsol": 13.6}, "η_in_HSE06": 0.94}, {"nucleus": "¹⁷O", "count": 1, "place_Å": "1.14 2.12 1.42", "from_the_nearest_atom_with_the_most_spin_Å": 1.68, "neighbours": "1 Si at 1.68 Å and 3 Al at 1.88 to 2.12 Å", "spin_on_each_atom": {"HSE06": 0.055, "DD-PBE0": 0.055, "r²SCAN": 0.053, "PBEsol": 0.056}, "spin_in_its_sphere_in_HSE06": {"s": 0.01, "p": 0.035}, "isotropic_a_MHz": {"HSE06": -94.2, "DD-PBE0": -93.1, "r²SCAN": -94.2, "PBEsol": -101}, "core's_part_of_a_in_HSE06_MHz": 4.95, "axial_b_MHz": {"HSE06": -8.57, "DD-PBE0": -8.65, "r²SCAN": -8.4, "PBEsol": -8.11}, "principal_values_in_HSE06_MHz": [-111, -86.0, -85.2], "axis_of_b_in_HSE06": "0.37 0.67 0.64", "quadrupole_coupling_eQVzz/h_MHz": {"HSE06": -2.81, "DD-PBE0": -2.84, "r²SCAN": -2.77, "PBEsol": -2.61}, "η_in_HSE06": 0.84}, {"nucleus": "¹⁷O", "count": 1, "place_Å": "-0.32 2.04 -1.02", "from_the_nearest_atom_with_the_most_spin_Å": 2.42, "neighbours": "3 Al at 1.80 to 1.94 Å", "spin_on_each_atom": {"HSE06": 0.082, "DD-PBE0": 0.082, "r²SCAN": 0.08, "PBEsol": 0.082}, "spin_in_its_sphere_in_HSE06": {"s": 0.008, "p": 0.049}, "isotropic_a_MHz": {"HSE06": -70.8, "DD-PBE0": -72.4, "r²SCAN": -76.5, "PBEsol": -66.2}, "core's_part_of_a_in_HSE06_MHz": 7.9, "axial_b_MHz": {"HSE06": -11.0, "DD-PBE0": -11.1, "r²SCAN": -11.0, "PBEsol": -10.6}, "principal_values_in_HSE06_MHz": [-92.7, -60.0, -59.7], "axis_of_b_in_HSE06": "0.22 -0.53 0.82", "quadrupole_coupling_eQVzz/h_MHz": {"HSE06": 2.39, "DD-PBE0": 2.44, "r²SCAN": 2.22, "PBEsol": 2.05}, "η_in_HSE06": 0.76}, {"nucleus": "¹⁷O", "count": 1, "place_Å": "-1.23 0.57 1.45", "from_the_nearest_atom_with_the_most_spin_Å": 1.73, "neighbours": "1 Si at 1.73 Å and 3 Al at 1.87 to 2.18 Å", "spin_on_each_atom": {"HSE06": 0.048, "DD-PBE0": 0.047, "r²SCAN": 0.046, "PBEsol": 0.048}, "spin_in_its_sphere_in_HSE06": {"s": 0.007, "p": 0.03}, "isotropic_a_MHz": {"HSE06": -71.6, "DD-PBE0": -70.6, "r²SCAN": -71.7, "PBEsol": -77.7}, "core's_part_of_a_in_HSE06_MHz": 4.37, "axial_b_MHz": {"HSE06": -7.35, "DD-PBE0": -7.4, "r²SCAN": -7.14, "PBEsol": -6.98}, "principal_values_in_HSE06_MHz": [-86.3, -64.5, -64.0], "axis_of_b_in_HSE06": "0.81 0.18 -0.56", "quadrupole_coupling_eQVzz/h_MHz": {"HSE06": -3.35, "DD-PBE0": -3.39, "r²SCAN": -3.32, "PBEsol": -3.12}, "η_in_HSE06": 0.74}, {"nucleus": "¹⁷O", "count": 1, "place_Å": "1.26 -0.67 1.41", "from_the_nearest_atom_with_the_most_spin_Å": 1.72, "neighbours": "1 Si at 1.72 Å and 3 Al at 1.89 to 2.15 Å", "spin_on_each_atom": {"HSE06": 0.044, "DD-PBE0": 0.044, "r²SCAN": 0.043, "PBEsol": 0.045}, "spin_in_its_sphere_in_HSE06": {"s": 0.007, "p": 0.029}, "isotropic_a_MHz": {"HSE06": -66.8, "DD-PBE0": -65.6, "r²SCAN": -67.1, "PBEsol": -73.2}, "core's_part_of_a_in_HSE06_MHz": 4.19, "axial_b_MHz": {"HSE06": -6.97, "DD-PBE0": -7.02, "r²SCAN": -6.81, "PBEsol": -6.61}, "principal_values_in_HSE06_MHz": [-80.7, -59.9, -59.6], "axis_of_b_in_HSE06": "-0.38 0.73 -0.56", "quadrupole_coupling_eQVzz/h_MHz": {"HSE06": -3.02, "DD-PBE0": -3.06, "r²SCAN": -2.99, "PBEsol": -2.81}, "η_in_HSE06": 0.9}, {"nucleus": "¹⁷O", "count": 1, "place_Å": "1.97 0.64 -1.02", "from_the_nearest_atom_with_the_most_spin_Å": 2.46, "neighbours": "3 Al at 1.81 to 1.92 Å", "spin_on_each_atom": {"HSE06": 0.063, "DD-PBE0": 0.064, "r²SCAN": 0.062, "PBEsol": 0.064}, "spin_in_its_sphere_in_HSE06": {"s": 0.005, "p": 0.036}, "isotropic_a_MHz": {"HSE06": -46.4, "DD-PBE0": -47.5, "r²SCAN": -51.2, "PBEsol": -42.9}, "core's_part_of_a_in_HSE06_MHz": 5.92, "axial_b_MHz": {"HSE06": -8.18, "DD-PBE0": -8.25, "r²SCAN": -8.1, "PBEsol": -7.97}, "principal_values_in_HSE06_MHz": [-62.7, -38.4, -38.0], "axis_of_b_in_HSE06": "-0.53 0.21 0.82", "quadrupole_coupling_eQVzz/h_MHz": {"HSE06": 2.9, "DD-PBE0": 2.93, "r²SCAN": 2.72, "PBEsol": 2.58}, "η_in_HSE06": 0.86}, {"nucleus": "²⁷Al", "count": 1, "place_Å": "0.52 -2.34 -1.87", "from_the_nearest_atom_with_the_most_spin_Å": 4.1, "neighbours": "5 O at 1.78 to 2.01 Å and 1 Cl at 2.12 Å", "spin_on_each_atom": {"HSE06": 0.01, "DD-PBE0": 0.01, "r²SCAN": 0.01, "PBEsol": 0.011}, "spin_in_its_sphere_in_HSE06": {"s": 0.002, "p": 0.002, "d": 0.002}, "isotropic_a_MHz": {"HSE06": 20.2, "DD-PBE0": 19.1, "r²SCAN": 20.5, "PBEsol": 26.1}, "axial_b_MHz": {"HSE06": 1.52, "DD-PBE0": 1.5, "r²SCAN": 1.51, "PBEsol": 1.52}, "principal_values_in_HSE06_MHz": [23.2, 18.8, 18.5], "axis_of_b_in_HSE06": "-0.67 0.69 0.29", "quadrupole_coupling_eQVzz/h_MHz": {"HSE06": -5.49, "DD-PBE0": -5.54, "r²SCAN": -5.33, "PBEsol": -5.33}, "η_in_HSE06": 0.67}], "agreement_between_methods": {"about": "Each is against HSE06. The overlap is 1 − Σ|s − s′|/Σ(|s| + |s′|) over all atoms, and is 1 where their spins are the same. The counts and the mean are over the shells above that have a principal value of 5 MHz or more in HSE06, and the mean is of the changes' sizes, in the principal value whose axis lies nearest to that of HSE06's largest.", "DD-PBE0": {"overlap_of_the_atoms'_spins": 0.99, "shells_with_the_same_sign_of_a": "8 of 8", "same_strongest_shell": true, "mean_change_in_the_largest_principal_value_percent": 2}, "r²SCAN": {"overlap_of_the_atoms'_spins": 0.99, "shells_with_the_same_sign_of_a": "8 of 8", "same_strongest_shell": true, "mean_change_in_the_largest_principal_value_percent": 2}, "PBEsol": {"overlap_of_the_atoms'_spins": 0.96, "shells_with_the_same_sign_of_a": "8 of 8", "same_strongest_shell": true, "mean_change_in_the_largest_principal_value_percent": 9}}, "host_crystal": {"space_group": "R-3c", "primitive_cell_Å": ["-4.7596 0.0000 0.0000", "2.3798 -4.1219 0.0000", "-2.3798 1.3740 4.3321"], "supercell_matrix": [[-2, -3, -1], [0, 2, -1], [3, 0, -1]], "nearest_image_Å": 12.7}, "run_times": ["a rough start in PBEsol or PBEsol+U, an HSE06 relaxation, and the couplings in HSE06 and then in the three other methods, in VASP (190 atoms): 4,331 s on 16 vCPUs (AMD EPYC)."]}